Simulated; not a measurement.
{"formula": "MnFe2O4", "space_group": "Fd-3m", "property": "relaxed structure and formation energy", "method": {"name": "r²SCAN+U (U = 1.7 eV on Mn and 2.5 eV on Fe)", "program": "dft", "known_error": "On oxides and halides with a U in our tests, it missed measured formation enthalpies by 0.03 eV per atom and volumes by 1% on average. Its competing phases and elements may have used any of our builds. Put on one zero, their energies agreed within 0.13 meV per atom in nine of ten, but about one magnetic run in fifty ended in another state."}, "notes": ["A learned potential took the relaxation's first steps, and DFT finished it. No distortion of lower symmetry was looked for, except any that an order of spins or orbitals brings, so the crystal may be unstable against one.", "The hull is built from a list of measured and predicted phases of these elements, in the same method. Most of those were relaxed by a learned potential and then loosely by DFT, which in a few left the potential's cell as it was.", "The energies of the metals with a U, and of O₂, F₂ and Cl₂, each have a shift that is fitted to measured formation enthalpies.", "The formation energy is relative to Mn's fitted energy, Fe's fitted energy and O₂'s fitted energy.", "In our tests on oxides, the gap in r²SCAN with a U missed measured ones by 0.5 eV on average, and was about as often too wide as too narrow.", "r²SCAN+U can choose the wrong magnetic order, or give one to a crystal that really has none."], "values": {"formation_energy_eV_per_atom": -1.826, "energy_above_hull_meV_per_atom": 0, "band_gap_eV": 1.03, "gap_is_direct": true, "least_direct_gap_eV": 1.03, "density_g_per_cm3": 4.93, "volume_Å3_per_atom": 11.09, "magnetic_order": "ferrimagnetic", "kind_of_order_is_decided_in_this_method": true, "net_moment_μB_per_formula_unit": 5.0, "dimensions_of_bonding": 3, "is_polar": false, "nearest_neighbours_Å": {"Mn–O": 2.01, "Fe–O": 2.04}, "neighbours": {"Mn": "4 O at 2.01 Å [MnO₄ tetrahedron]", "Fe": "6 O at 2.04 Å [FeO₆ octahedron, angles 84 to 96°]", "O": "1 Mn at 2.01 Å and 3 Fe at 2.04 Å"}, "shortest_distances_of_other_pairs_Å": {"Fe–Fe": 3.02, "Mn–Fe": 3.54, "Mn–Mn": 3.69}, "lowest_mixture_of_other_formulas": [{"formula": "Fe3O4", "space_group": "Imma", "share_of_atoms": 0.5, "formation_energy_eV_per_atom": -1.65, "structure_is_from": "the Materials Project"}, {"formula": "Mn2FeO4", "space_group": "Imma", "share_of_atoms": 0.5, "formation_energy_eV_per_atom": -1.924, "structure_is_from": "the Materials Project"}], "energy_above_that_mixture_meV_per_atom": -39}, "measured": ["The measured magnetic order is ferrimagnetic, at 1.6 K, by neutron diffraction, on a powder (Levy et al., Solid State Communications, 2015).", "The measured Curie temperature is about 573 K (quoted by Winkler et al., Physical Review B, 2009).", "A real order can be non-collinear, or repeat over a longer distance than any of the few arrangements that are calculated.", "Measured on MnFe2O4 (Fd-3m): band gap 1.5 eV (nanostructure, 6 nm, diffuse reflectance).", "Measured: density 4.75 g/cm³.", "Measured: density 4.8 g/cm³ (spinel).", "Measured: density 5 g/cm³ (spinel, 293 K).", "Measured: formation enthalpy -293.5 kcal/mol, or -1.818 eV/atom (spinel, 298 K, galvanic cell EMF).", "Measured: formation enthalpy -1226.3 kJ/mol (298 K).", "Measured: formation enthalpy -1226 kJ/mol, or -1.815 eV/atom (cubic, 298 K).", "Measured on MnFe2O4 (Fd-3m): optical gap 1.5 eV (nanostructure, 6 nm, diffuse reflectance).", "Measured: saturation moment per atom 0.657 μB (spinel, 0 K).", "Measured: saturation moment per atom 0.697 μB (spinel, ceramic, extrapolated to 0 K, fired at 1330 C in air).", "Measured: saturation moment per atom 0.657 μB (spinel, approximate).", "Measured: volume 10.96 Å³/atom (diffraction)."], "structure": {"origin_choice": 2, "cell": {"a": 8.533}, "sites": [["Mn", "8a", 0.125, 0.125, 0.125], ["Fe", "16d", 0.5, 0.5, 0.5], ["O", "32e", 0.2613, 0.2613, 0.2613]], "relaxed_in": "r²SCAN+U (U = 1.7 eV on Mn and 2.5 eV on Fe)", "before_relaxation": {"source": "a calculated one from the Materials Project", "space_group": "Fd-3m", "origin_choice": 2, "cell": {"a": 8.231}, "sites": [["Mn", "8a", 0.125, 0.125, 0.125], ["Fe", "16d", 0.5, 0.5, 0.5], ["O", "32e", 0.2645, 0.2645, 0.2645]]}}, "notes_on_the_results": {"notes": ["Through its 4 O, Mn shares corners with 12 Fe. Through its 6 O, Fe shares edges with 6 Fe, and corners with 6 Mn.", "Another structure of this formula, one from the Materials Project in space group Imma, lies 30 meV per atom above the crystal.", "The relaxed crystal is itself among the listed phases.", "Occupations of the d shells' natural orbitals, out of 1 for each spin, with U = 2.5 eV on Fe and 1.7 eV on Mn: Mn, majority 0.99 × 2, 0.97 × 3 and minority 0.08 × 3, 0.04 × 2; Fe, majority 1.00 × 3, 0.99 × 2 and minority 0.28 × 2, 0.10, 0.08 × 2.", "The band gap is direct, at Γ. Both edges of the gap belong to the minority spin."]}, "run_times": {"relaxation_and_ground_state": ["r²SCAN+U single point, 12 runs (14 atoms, spin-polarised): from 7 s to 20 s (both of those: 5×5×5 k-mesh, light settings) on 4 vCPUs, summing to 2.1 min.", "r²SCAN+U single point, 2 runs (28 atoms, 64 k-points, spin-polarised, light settings): 5 to 10 s each on 16 vCPUs (AMD EPYC).", "r²SCAN+U relaxation, 2 runs (14 atoms, spin-polarised, 5 steps): 9 s (4×4×4 k-mesh) and 11 s (5×5×5 k-mesh) on 4 vCPUs.", "r²SCAN+U single point (14 atoms, 4×4×4 k-mesh, spin-polarised): 11 s on 4 vCPUs (AMD EPYC 9R45).", "r²SCAN+U single point with band energies, 2 runs (14 atoms, 6×6×6 k-mesh, spin-polarised): 10 s (bands at 2 k-points) and 11 s (bands at 32 k-points) on 4 vCPUs.", "Together these used 16 vCPU-minutes."]}}